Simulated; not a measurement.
{"formula": "GaVSe3", "space_group": "Pnma", "property": "relaxed structure and formation energy", "method": {"name": "r²SCAN", "program": "dft", "known_error": "On compounds other than oxides and halides in our tests, it missed measured formation enthalpies by 0.06 eV per atom and volumes by 1.6% on average. Its competing phases and elements may have used any of our builds. Put on one zero, their energies agreed within 0.13 meV per atom in nine of ten, but about one magnetic run in fifty ended in another state."}, "notes": ["A learned potential took the relaxation's first steps, and DFT finished it. No distortion of lower symmetry was looked for, except any that an order of spins or orbitals brings, so the crystal may be unstable against one.", "The hull is built from a list of measured and predicted phases of these elements, in the same method. Most of those were relaxed by a learned potential and then loosely by DFT, which in a few left the potential's cell as it was.", "In our tests the cohesive energies of 22 transition metals missed by 0.4 eV per atom on average, and a compound carries its elements' errors in proportion.", "A label such as Se1 counts that element's sites, in the structure's order.", "The formation energy is relative to α-Ga, bcc V and trigonal Se.", "Our list of phases has no other structure of this formula, so none was compared.", "r²SCAN can choose the wrong magnetic order, or give one to a crystal that really has none."], "caution": "Some of these results are doubtful; see the notes after them.", "values": {"formation_energy_eV_per_atom": -0.836, "energy_above_hull_meV_per_atom": 18, "cohesive_energy_eV_per_atom": 3.85, "band_gap_eV": 0.06, "gap_is_direct": true, "least_direct_gap_eV": 0.06, "density_g_per_cm3": 4.9, "volume_Å3_per_atom": 24.26, "magnetic_order": "antiferromagnetic", "kind_of_order_is_decided_in_this_method": false, "net_moment_μB_per_formula_unit": 0.0, "dimensions_of_bonding": 3, "is_polar": false, "nearest_neighbours_Å": {"Ga–Se": 2.4, "V–Se": 2.56}, "neighbours": {"Ga": "4 Se (3 at 2.40 and 1 at 2.42 Å) [GaSe₄ tetrahedron, angles 101 to 117°]", "V": "6 Se at 2.56 to 2.65 Å [VSe₆ octahedron, angles 81 to 94°]", "Se1": "1 Ga at 2.40 Å and 2 V at 2.56 Å", "Se2": "2 Ga at 2.40 Å (101° apart) and 1 V at 2.65 Å", "Se3": "1 Ga at 2.42 Å and 3 V (2 at 2.61 and 1 at 2.63 Å)"}, "shortest_distances_of_other_pairs_Å": {"Ga–V": 3.27, "Ga–Ga": 3.7, "V–V": 3.7}, "lowest_mixture_of_other_formulas": [{"formula": "Ga2Se3", "space_group": "Cc", "share_of_atoms": 0.5, "formation_energy_eV_per_atom": -0.704, "structure_is_from": "the Materials Project"}, {"formula": "V5Se8", "space_group": "C2/m", "share_of_atoms": 0.325, "formation_energy_eV_per_atom": -0.98, "structure_is_from": "the Materials Project"}, {"formula": "V3Se4", "space_group": "C2/m", "share_of_atoms": 0.175, "formation_energy_eV_per_atom": -1.047, "structure_is_from": "the Materials Project"}], "energy_above_that_mixture_meV_per_atom": 18}, "structure": {"cell": {"a": 10.257, "b": 3.702, "c": 12.777}, "sites": [["Ga", "4c", 0.2307, 0.25, 0.2044], ["V", "4c", 0.4021, 0.25, 0.8866], ["Se", "4c", 0.2699, 0.25, 0.3896], ["Se", "4c", 0.4144, 0.25, 0.6792], ["Se", "4c", 0.4207, 0.25, 0.0922]], "relaxed_in": "r²SCAN", "before_relaxation": {"source": "a guess, made by putting other elements into another crystal's structure, and relaxing or resizing it with learned potentials", "space_group": "Pnma", "cell": {"a": 10.411, "b": 3.699, "c": 12.676}, "sites": [["Ga", "4c", 0.2333, 0.25, 0.2046], ["V", "4c", 0.4002, 0.25, 0.8884], ["Se", "4c", 0.2699, 0.25, 0.3918], ["Se", "4c", 0.4091, 0.25, 0.6785], ["Se", "4c", 0.4241, 0.25, 0.0945]]}}, "notes_on_the_results": {"notes": ["Through its 4 Se, Ga shares edges with 2 V, and corners with 2 Ga (Ga–Se–Ga 101°) and 3 V. Through its 6 Se, V shares edges with 2 Ga and 4 V, and corners with 3 Ga.", "The relaxed crystal is itself among the listed phases, one built by analogy with a form of GaCrSe₃.", "The magnetic order is undecided, since the lowest states are too close to rank with confidence.", "The band gap is direct, at the zone-boundary point k = (0, 0, 0.5). Here k is in the reciprocal axes of the conventional cell.", "Calculated moments can open a gap as narrow as this crystal's in one that is really a metal, as r²SCAN's do in TaSe₂, though a real gap may also be wider."]}, "run_times": {"relaxation_and_ground_state": ["The learned potential PET-OMat, first guess at the structure, which DFT may not use (20 atoms): 11 s on 4 vCPUs (AMD EPYC).", "r²SCAN single point, 2 runs (20 atoms): 26 s (84 k-points, light settings) and 29 s (20 k-points, spin-polarised) on 4 vCPUs (AMD EPYC).", "r²SCAN single point, 15 runs (spin-polarised): from 16 s (20 atoms, 84 k-points, light settings) to 52 s (20 atoms, 180 k-points) on 16 vCPUs (AMD EPYC), summing to 7.7 min.", "r²SCAN relaxation (20 atoms, 90 k-points, spin-polarised, 6 steps): 44 s on 16 vCPUs (AMD EPYC).", "r²SCAN single point with band energies, 2 runs (20 atoms, 180 k-points, spin-polarised): 57 s (bands at 17 k-points) and 3.1 min (bands at 157 k-points) on 16 vCPUs.", "Together these used 3.4 vCPU-hours."]}}